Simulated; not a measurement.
{"formula": "C12H12Br2CdN4O6", "space_group": "Fdd2", "property": "band gap under pressure", "method": {"name": "r²SCAN+rVV10, from cells of slightly less and more volume with the shape and atoms relaxed, at 0 K", "program": "dft", "known_error": "In our tests of r²SCAN on nine mostly stiff crystals without moments, the gap's dE/d ln V was on average 1.0 eV from the measured one and its dE/dP 7 meV per GPa, though a soft crystal's error per GPa can be many times that."}, "notes": ["Its molecules, chains or layers are only weakly bound to one another, so the modulus, and any slope per GPa, is rough.", "The remaining notes are on the crystal's structure and ground state.", "The gap in r²SCAN+rVV10 is typically 20 to 30% too narrow, by our tests."], "caution": "Some of these results are doubtful; see the notes after them.", "values": {"gap_slope_with_pressure_meV_per_GPa": -61.4, "gap_slope_with_log_volume_eV": 0.87, "least_direct_gap_slope_with_log_volume_eV": 0.87, "hydrostatic_bulk_modulus_GPa": 14.1}, "structure": {"cell": {"a": 15.563, "b": 56.585, "c": 3.888}, "sites": [["Cd", "8a", 0, 0, 0.0011], ["C", "16b", 0.0083, 0.2164, 0.577], ["C", "16b", 0.0215, 0.1745, 0.6287], ["C", "16b", 0.0224, 0.3047, 0.198], ["C", "16b", 0.0961, 0.4039, 0.6043], ["C", "16b", 0.0985, 0.1746, 0.4406], ["C", "16b", 0.1246, 0.4465, 0.574], ["O", "16b", 0.0138, 0.1338, 0.6609], ["O", "16b", 0.0767, 0.3456, 0.4615], ["O", "16b", 0.1074, 0.2366, 0.2548], ["N", "16b", 0.0165, 0.3473, 0.2595], ["N", "16b", 0.0813, 0.2167, 0.386], ["H", "16b", 0.0225, 0.2666, 0.1172], ["H", "16b", 0.0385, 0.4098, 0.4702], ["H", "16b", 0.0813, 0.305, 0.3453], ["H", "16b", 0.0678, 0.4488, 0.4176], ["H", "16b", 0.1297, 0.3909, 0.4463], ["H", "16b", 0.0767, 0.3942, 0.8347], ["Br", "16b", 0.0475, 0.0315, 0.4992]], "relaxed_in": "r²SCAN+rVV10", "starting_structure": "a measured one from the Crystallography Open Database"}, "ground_state": {"method": "r²SCAN+rVV10", "program": "dft", "energy_above_hull_meV_per_atom": 473, "band_gap_eV": 2.18, "magnetic_order": "none"}, "notes_on_the_results": {"notes": ["With 2% less and more volume (steps of 0.02 in ln V), and the shape and atoms relaxed, the pressure changes by +0.30 and −0.26 GPa, which is a bulk modulus of 14.1 GPa. Each 1% of volume changes a by 0.55%, b by 0.07% and c by 0.38%.", "The r²SCAN+rVV10 gap changes by −17 meV when squeezed and by +18 meV when stretched, so dE/d ln V is 0.87 eV and dE/dP is −61.4 meV per GPa.", "The gap stays direct, so the least direct gap has nearly the same slope.", "A slope of under 1 eV in the volume is within the method's error, so even its sign is unsure."]}, "run_times": {"this_property": ["r²SCAN+rVV10 relaxation in a fixed cell, 8 runs (74 atoms, 45 k-points): from 36 s (3 steps) to 4.3 min (8 steps) on 16 vCPUs, summing to 15 min.", "r²SCAN+rVV10 single point with band energies, 3 runs (74 atoms, 36 k-points, bands at 46 k-points): 38 s to 1.9 min each on 16 vCPUs, summing to 4.3 min.", "Together these used 5.1 vCPU-hours."]}}